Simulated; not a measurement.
{"subject": "A step of wet etching: the Ge–Te bond of GeH₂(OH)–TeGeH₃, attacked in water by Br₂, as an oxidant, with 3 further water molecules", "context": "The cluster is a free molecule that stands for one site of GeTe, with no lattice to hold it. The etchant is met in bromine water, and HBr with an oxidant. Clusters and etchants are crossed systematically, so this needn't be a workable etch, and one step's rate isn't a film's etch rate.", "cluster_smiles": "[OH][GeH2:1][Te:2][GeH3]", "etchant_smiles": "[Br:3][Br:4]", "numbered_atoms": "1 is the centre, 2 leaves it, and 3 or an atom like it attacks, and parts from 4. Protons on N, O, S and halogens are free to move, so the names are of the starting forms.", "total_charge": 0, "method": {"search": "A learned potential (OrbMol-v2), with a correction for the solvent that we fitted to DFT, searched at random for the complexes, intermediates and saddles, with protons passing directly or by way of the other molecules. It kept only paths on which the named etchant breaks the named bond, though a water may bind the centre too, and which leave the cluster's other bonds whole. So an attack by another of the molecules, on another bond or on a capping group may be faster. Most of that search ran on a quicker network that we taught to copy the potential, which then refined the lowest. All structures are closed shells, so no path by way of radicals, or of the solid's own electrons and holes, was searched.", "structures_and_vibrations": "B3LYP-D4 in PySCF, in a C-PCM continuum of water with SMD's radii (but at least 2 Å for metals), then converged the lowest candidates, followed each saddle downhill to both its ends by relaxations in short steps, and gave the vibrations, by differences of its forces. Its basis is def2-SVP on H to F, and def2-TZVP on heavier atoms without the main groups' f functions, with diffuse functions on N, chalcogens and halogens. Every structure, vibration and energy here is from DFT or beyond. ", "energies": "Final energies are single points by PySCF, in the def2-TZVPD basis with density fitting, in SMD's continuum of water at 25 °C, with SMD18's radii for Br and I and at least 2 Å for each metal. Elements past Kr have def2's scalar-relativistic core potentials, and there is no other relativity, no spin–orbit coupling and no counterpoise correction. The second continuum is C-PCM, with 1.2 times the van der Waals radii (1.32 Å for H, and at least 2.4 Å for metals) and no surface tensions. The values in a vacuum are on the same structures. There most ions with two or more negative charges don't bind their last electrons, which only the basis holds in. CCSD(T) is a composite estimate of its basis limit in a vacuum, with ωB97M-V's solvation energy added: Hartree–Fock in quadruple zeta, MP2's correlation extrapolated from triple and quadruple zeta (both by PySCF), and Psi4's DLPNO-CCSD(T) less its local MP2 in triple zeta, with its normal cut-offs, but for a tight one on pairs and looser ones on triples. The bases are jun-cc-pV(n+d)Z for H, B to F and Al to Cl, cc-pwCVnZ for the d block, and aug-cc-pwCVnZ less its highest diffuse shell for the heavier p block, with core potentials from Cu on. The d block's outer cores and the heavier p block's d shells are correlated, and other cores are frozen. On 14 small reactions of ours, the local approximation was 0.014 eV (0.6% of their mean size) from canonical CCSD(T) on average, and at most 0.04 eV (3%), and bound every complex a little too weakly.", "charges_and_bond_orders": "Charges, Wiberg's bond orders (both in intrinsic atomic orbitals) and frontier levels are ωB97M-V's in SMD. Atoms are numbered by their lines in that point's own structure, and angles are in degrees.", "free_energies": "A free energy adds to each method's energy the zero-point and thermal terms of a rigid rotor and harmonic oscillator, with Grimme's free-rotor entropy for soft modes, at 1 mol/L. Each state is the lowest arrangement that was found for it, with no symmetry number or entropy of conformers, so values are for one bond. Changes of conformer and of hydrogen bonds, the moves of protons away from an intermediate's centre or within the reactants' and products' complexes, and a metal's uptake of water are all taken to be fast.", "barriers_and_rates": "The barrier is the largest rise in free energy along the path, from the separate reactants, their complex, or any intermediate that is reached before that rise's top. B3LYP-D4, with estimated thermal terms, judges which minima off the path are so reached. But where such a minimum seemed deep enough to raise the barrier, and its way in lay within about 30 kJ/mol of that top, ωB97M-V at 25 °C settles it for all methods. Every method's barrier is along the path that is lowest by ωB97M-V, which needn't be its own lowest. Rates are Eyring's, with no tunnelling or recrossing. The continuum is that of pure water at 25 °C at every temperature, which is a rough stand-in for a hot or concentrated bath, and its own entropy is counted in the energy. Bringing molecules together costs a gas's entropy here, so a barrier from the separate reactants probably grows too fast with temperature, by roughly 15 kJ/mol in 100 K, and these rates give no reliable activation energy."}, "known_errors": "These calculations missed their check against measurements, in every method. On 31 measured rates of molecules in water, ωB97M-V's barriers are 13 kJ/mol (17%) off on average, which is over a hundredfold in rate. It orders 49 of 53 clearly different pairs of molecules' rates rightly, but its differences are about as far off as the measured ones are large. Against 19 etch rates of Si, Ge and their compounds, each taken as one site's barrier, it's 27 kJ/mol (30%) off, and orders only 16 of 21 clear pairs rightly, so it doesn't predict selectivities. Its 22 activation energies are 30 kJ/mol (51%) too low on average. No molecule tested an oxidation, fluoride's attack on Si, or any bond of Si or Ge but Si–O, and nothing tested HfO₂, ZrO₂, a low-k film or any III–V compound but AlN. The products' complex is the lowest oxidised form that was found, which may lie further steps beyond the last saddle. In our own tests, three new searches in place of the one, with an earlier and less thorough way of following them up, moved 102 barriers by 4 kJ/mol (6%) on average, 13 of them by over 10, and by at most 26. Converging and vibrating the structures again in a triple-zeta basis on every atom moved 21 smaller cases' barriers by 1.2 kJ/mol (1.4%) on average, and by at most 4. The forces leave out the grid's response. Adding it, on a finer grid, moved 34 structures' free energies by 0.3 kJ/mol on average (0.4% of a typical barrier), and by at most 3.", "separate_reactants": {"about": "The zero of every level is the cluster alone at 1 mol/L, and the etchant together with its waters at 1 mol/L, each in the continuum.", "cluster": {"centre": "Ge2", "centre's_charge": 0.75, "centre's_neighbours": [{"atoms": "Ge2–Te3", "group": "Te(Ge), which leaves", "length_ang": 2.576, "bond_order": 1.01, "charge": -0.18}, {"atoms": "Ge2–O1", "group": "OH", "length_ang": 1.825, "bond_order": 0.73, "charge": -0.89, "hydrogen_bonds_accepted": 0, "angle_from_the_leaving_atom": 111}, {"atoms": "Ge2–H6", "group": "H", "length_ang": 1.534, "bond_order": 0.93, "charge": -0.09, "angle_from_the_leaving_atom": 112}, {"atoms": "Ge2–H7", "group": "H", "length_ang": 1.539, "bond_order": 0.92, "charge": -0.09, "angle_from_the_leaving_atom": 108}], "highest_filled_eV": -8.332, "lowest_empty_eV": 0.651}, "etchant_with_its_waters": {"molecules": "Br₂ + 3 H₂O", "highest_filled_eV": -10.141}}, "mechanism": "oxidation in several steps", "lowest_path_found": [{"point": "saddle 1", "what": "Between the two ends of its descents, Te3–Br5 forms.", "unstable_mode_per_cm": "46i", "that_mode_mostly_changes": ["Te3–Br5"], "free_energy_at_25_C_kJ_per_mol": {"ωB97M-V": 28.0, "PBE0-D3(BJ)": 23.0, "r²SCAN-D4": 29.6, "LC-ωPBE-D3(BJ)": 24.0, "ωB97M-V in C-PCM": 35.2}, "energy_without_thermal_terms_by_ωB97M-V_kJ_per_mol": -41.4, "centre": "Ge2", "centre's_charge": 0.74, "centre's_neighbours": [{"atoms": "Ge2–Te3", "group": "Te(Ge), which leaves", "length_ang": 2.58, "bond_order": 1.0, "charge": -0.16}, {"atoms": "Ge2–O1", "group": "OH", "length_ang": 1.816, "bond_order": 0.74, "charge": -0.86, "hydrogen_bonds_accepted": 1, "angle_from_the_leaving_atom": 112}, {"atoms": "Ge2–H11", "group": "H", "length_ang": 1.533, "bond_order": 0.94, "charge": -0.07, "angle_from_the_leaving_atom": 109}, {"atoms": "Ge2–H12", "group": "H", "length_ang": 1.547, "bond_order": 0.9, "charge": -0.12, "angle_from_the_leaving_atom": 110}], "other_changing_bonds": [{"atoms": "Te3–Br5", "length_ang": 4.244, "bond_order": 0}]}, {"point": "intermediate 1", "what": "an intermediate with the bond whole", "molecules": "Ge₂TeH₆OBr₂ + 3 H₂O", "free_energy_at_25_C_kJ_per_mol": {"ωB97M-V": -55.2, "PBE0-D3(BJ)": -70.9, "r²SCAN-D4": -74.0, "LC-ωPBE-D3(BJ)": -55.6, "ωB97M-V in C-PCM": -30.4}, "energy_without_thermal_terms_by_ωB97M-V_kJ_per_mol": -121.4, "centre": "Ge2", "centre's_charge": 0.85, "centre's_neighbours": [{"atoms": "Ge2–Te3", "group": "Te(Br)(Ge), which leaves", "length_ang": 2.683, "bond_order": 0.81, "charge": 0.51}, {"atoms": "Ge2–O1", "group": "OH", "length_ang": 1.783, "bond_order": 0.83, "charge": -0.88, "hydrogen_bonds_accepted": 0, "angle_from_the_leaving_atom": 109}, {"atoms": "Ge2–H11", "group": "H", "length_ang": 1.528, "bond_order": 0.94, "charge": -0.06, "angle_from_the_leaving_atom": 105}, {"atoms": "Ge2–H12", "group": "H", "length_ang": 1.531, "bond_order": 0.93, "charge": -0.06, "angle_from_the_leaving_atom": 104}]}, {"point": "saddle 2", "what": "Between the two ends of its descents, Ge2–O9 forms, Ge2–Te3 breaks and Br5–Br6 breaks.", "unstable_mode_per_cm": "14i", "that_mode_mostly_changes": ["Ge2–O9"], "free_energy_at_25_C_kJ_per_mol": {"ωB97M-V": -41.5, "PBE0-D3(BJ)": -56.3, "r²SCAN-D4": -62.0, "LC-ωPBE-D3(BJ)": -39.8, "ωB97M-V in C-PCM": -20.7}, "energy_without_thermal_terms_by_ωB97M-V_kJ_per_mol": -106.2, "centre": "Ge2", "centre's_charge": 0.83, "centre's_neighbours": [{"atoms": "Ge2–Te3", "group": "Te(Br)(Ge), which leaves", "length_ang": 2.686, "bond_order": 0.81, "charge": 0.49}, {"atoms": "Ge2–O1", "group": "OH", "length_ang": 1.785, "bond_order": 0.83, "charge": -0.87, "hydrogen_bonds_accepted": 0, "angle_from_the_leaving_atom": 106}, {"atoms": "Ge2–O9", "group": "OH₂", "length_ang": 3.433, "bond_order": 0, "charge": -0.84, "hydrogen_bonds_accepted": 0, "angle_from_the_leaving_atom": 168}, {"atoms": "Ge2–H11", "group": "H", "length_ang": 1.526, "bond_order": 0.94, "charge": -0.05, "angle_from_the_leaving_atom": 107}, {"atoms": "Ge2–H12", "group": "H", "length_ang": 1.528, "bond_order": 0.93, "charge": -0.06, "angle_from_the_leaving_atom": 102}], "other_changing_bonds": [{"atoms": "Br5–Br6", "length_ang": 3.041, "bond_order": 0.09}]}, {"point": "the products' complex", "molecules": "GeTeH₃Br₂⁻ + GeH₅O₂⁺ + 2 H₂O", "free_energy_at_25_C_kJ_per_mol": {"ωB97M-V": -148.1, "PBE0-D3(BJ)": -151.9, "r²SCAN-D4": -153.3, "LC-ωPBE-D3(BJ)": -152.9, "ωB97M-V in C-PCM": -139.1}, "energy_without_thermal_terms_by_ωB97M-V_kJ_per_mol": -217.6, "centre": "Ge2", "centre's_charge": 1.2, "centre's_neighbours": [{"atoms": "Ge2–Te3", "group": "Te(Br)(Br)(Ge), which leaves", "length_ang": 4.039, "bond_order": 0, "charge": 0.18}, {"atoms": "Ge2–O1", "group": "OH", "length_ang": 1.783, "bond_order": 0.82, "charge": -0.86, "hydrogen_bonds_accepted": 0}, {"atoms": "Ge2–O9", "group": "OH₂", "length_ang": 1.89, "bond_order": 0.57, "charge": -0.7, "hydrogen_bonds_accepted": 0}, {"atoms": "Ge2–H11", "group": "H", "length_ang": 1.522, "bond_order": 0.92, "charge": -0.08}, {"atoms": "Ge2–H12", "group": "H", "length_ang": 1.522, "bond_order": 0.93, "charge": -0.07}]}], "barrier": {"at_25_C_kJ_per_mol": {"ωB97M-V": 28.0, "PBE0-D3(BJ)": 23.0, "r²SCAN-D4": 29.6, "LC-ωPBE-D3(BJ)": 24.0, "ωB97M-V in C-PCM": 35.2}, "range_over_the_methods_kJ_per_mol": 12.2, "that_range_as_percent_of_ωB97M-V's_barrier": 43, "by_ωB97M-V_it_runs": "from the separate reactants to saddle 1", "its_parts_by_ωB97M-V_kJ_per_mol": {"energy_in_a_vacuum": -74.9, "the_continuum": 33.5, "zero_point_energy": 9.0, "thermal_enthalpy": -2.6, "minus_T_times_entropy": 63.0}, "the_same_rise_by_the_structures'_B3LYP-D4_kJ_per_mol": 31.9}, "rates": [{"celsius": 25, "barrier_by_ωB97M-V_kJ_per_mol": 28.0, "log10_of_the_rate_per_second_with_1_mol_per_L_of_etchant": {"ωB97M-V": 7.9, "PBE0-D3(BJ)": 8.8, "r²SCAN-D4": 7.6, "LC-ωPBE-D3(BJ)": 8.6, "ωB97M-V in C-PCM": 6.6}, "log10_of_the_dilute_rate_constant_from_the_separate_reactants_by_ωB97M-V_L_per_mol_s": 7.9}, {"celsius": 80, "barrier_by_ωB97M-V_kJ_per_mol": 40.0, "log10_of_the_rate_per_second_with_1_mol_per_L_of_etchant": {"ωB97M-V": 6.9, "PBE0-D3(BJ)": 7.7, "r²SCAN-D4": 6.7, "LC-ωPBE-D3(BJ)": 7.5, "ωB97M-V in C-PCM": 5.9}}], "no_reactants'_complex": "By ωB97M-V at 25 °C, the lowest that was found lies above both the separate reactants and a saddle or held point that leads on from it, so it's left out, and the path starts from the separate reactants.", "another_path": {"mechanism": "oxidation in several steps", "points": ["saddle 1", "intermediate 1", {"point": "saddle 3", "what": "Between the two ends of its descents, Ge2–O8 forms and Br5–Br6 breaks.", "unstable_mode_per_cm": "106i", "that_mode_mostly_changes": ["Ge2–O8"], "free_energy_at_25_C_kJ_per_mol": {"ωB97M-V": -45.3, "PBE0-D3(BJ)": -58.5, "r²SCAN-D4": -63.4, "LC-ωPBE-D3(BJ)": -44.8, "ωB97M-V in C-PCM": -27.0}, "energy_without_thermal_terms_by_ωB97M-V_kJ_per_mol": -106.9, "centre": "Ge2", "centre's_charge": 0.85, "centre's_neighbours": [{"atoms": "Ge2–Te3", "group": "Te(Br)(Ge), which leaves", "length_ang": 2.711, "bond_order": 0.77, "charge": 0.48}, {"atoms": "Ge2–O1", "group": "OH", "length_ang": 1.784, "bond_order": 0.83, "charge": -0.87, "hydrogen_bonds_accepted": 0, "angle_from_the_leaving_atom": 106}, {"atoms": "Ge2–O8", "group": "OH₂", "length_ang": 2.91, "bond_order": 0.06, "charge": -0.79, "hydrogen_bonds_accepted": 0, "angle_from_the_leaving_atom": 177}, {"atoms": "Ge2–H11", "group": "H", "length_ang": 1.529, "bond_order": 0.92, "charge": -0.07, "angle_from_the_leaving_atom": 101}, {"atoms": "Ge2–H12", "group": "H", "length_ang": 1.524, "bond_order": 0.94, "charge": -0.05, "angle_from_the_leaving_atom": 104}], "other_changing_bonds": [{"atoms": "Br5–Br6", "length_ang": 3.074, "bond_order": 0.08}]}, {"point": "intermediate 2", "what": "an adduct, after the oxidant has split", "molecules": "Ge₂TeH₈O₂Br⁺ + Br⁻ + 2 H₂O", "free_energy_at_25_C_kJ_per_mol": {"ωB97M-V": -57.5, "PBE0-D3(BJ)": -61.2, "r²SCAN-D4": -64.2, "LC-ωPBE-D3(BJ)": -55.9, "ωB97M-V in C-PCM": -45.4}, "energy_without_thermal_terms_by_ωB97M-V_kJ_per_mol": -124.9, "centre": "Ge2", "centre's_charge": 0.97, "centre's_neighbours": [{"atoms": "Ge2–Te3", "group": "Te(Br)(Ge), which leaves", "length_ang": 2.912, "bond_order": 0.51, "charge": 0.37}, {"atoms": "Ge2–O1", "group": "OH", "length_ang": 1.777, "bond_order": 0.84, "charge": -0.88, "hydrogen_bonds_accepted": 0, "angle_from_the_leaving_atom": 98}, {"atoms": "Ge2–O8", "group": "OH₂", "length_ang": 2.243, "bond_order": 0.26, "charge": -0.69, "hydrogen_bonds_accepted": 0, "angle_from_the_leaving_atom": 170}, {"atoms": "Ge2–H11", "group": "H", "length_ang": 1.524, "bond_order": 0.91, "charge": -0.07, "angle_from_the_leaving_atom": 89}, {"atoms": "Ge2–H12", "group": "H", "length_ang": 1.519, "bond_order": 0.93, "charge": -0.05, "angle_from_the_leaving_atom": 93}]}, {"point": "held point 1", "what": "No lower saddle was found for this part, in which Te3–O9 forms. In its place this is the structure relaxed with Te3–O9 held apart, from which DFT falls to the bonded side when it's let go.", "force_left_on_that_bond_eV_per_ang": 0.06, "free_energy_at_25_C_kJ_per_mol": {"ωB97M-V": -85.7, "PBE0-D3(BJ)": -81.5, "r²SCAN-D4": -80.0, "LC-ωPBE-D3(BJ)": -87.0, "ωB97M-V in C-PCM": -68.0}, "energy_without_thermal_terms_by_ωB97M-V_kJ_per_mol": -151.4, "note": "By ωB97M-V, with the thermal terms, it lies under a neighbouring minimum, and so is no barrier from that side.", "centre": "Ge2", "centre's_charge": 1.05, "centre's_neighbours": [{"atoms": "Ge2–Te3", "group": "Te(Br)(Ge), which leaves", "length_ang": 3.15, "bond_order": 0.31, "charge": 0.34}, {"atoms": "Ge2–O1", "group": "OH", "length_ang": 1.805, "bond_order": 0.76, "charge": -0.83, "hydrogen_bonds_accepted": 1, "angle_from_the_leaving_atom": 89}, {"atoms": "Ge2–O8", "group": "OH₂", "length_ang": 1.999, "bond_order": 0.45, "charge": -0.66, "hydrogen_bonds_accepted": 0, "angle_from_the_leaving_atom": 176}, {"atoms": "Ge2–H11", "group": "H", "length_ang": 1.52, "bond_order": 0.92, "charge": -0.05, "angle_from_the_leaving_atom": 86}, {"atoms": "Ge2–H12", "group": "H", "length_ang": 1.518, "bond_order": 0.92, "charge": -0.06, "angle_from_the_leaving_atom": 83}], "other_changing_bonds": [{"atoms": "Te3–O9", "length_ang": 3.638, "bond_order": 0}]}, {"point": "intermediate 3", "what": "an adduct, after the oxidant has split", "molecules": "Ge₂TeH₁₀O₃Br⁺ + Br⁻ + H₂O", "free_energy_at_25_C_kJ_per_mol": {"ωB97M-V": -95.6, "PBE0-D3(BJ)": -96.1, "r²SCAN-D4": -100.2, "LC-ωPBE-D3(BJ)": -96.4, "ωB97M-V in C-PCM": -86.1}, "energy_without_thermal_terms_by_ωB97M-V_kJ_per_mol": -171.2, "centre": "Ge2", "centre's_charge": 1.0, "centre's_neighbours": [{"atoms": "Ge2–Te3", "group": "Te(Br)(Ge)(O), which leaves", "length_ang": 2.989, "bond_order": 0.43, "charge": 0.46}, {"atoms": "Ge2–O1", "group": "OH", "length_ang": 1.812, "bond_order": 0.75, "charge": -0.83, "hydrogen_bonds_accepted": 1, "angle_from_the_leaving_atom": 90}, {"atoms": "Ge2–O8", "group": "OH₂", "length_ang": 2.058, "bond_order": 0.39, "charge": -0.67, "hydrogen_bonds_accepted": 0, "angle_from_the_leaving_atom": 173}, {"atoms": "Ge2–H11", "group": "H", "length_ang": 1.522, "bond_order": 0.92, "charge": -0.06, "angle_from_the_leaving_atom": 92}, {"atoms": "Ge2–H12", "group": "H", "length_ang": 1.519, "bond_order": 0.92, "charge": -0.07, "angle_from_the_leaving_atom": 86}]}, {"point": "held point 2", "what": "No clearly lower saddle was found for this part, in which Ge2–Te3 breaks. So B3LYP-D4 held that bond at a series of lengths, and relaxed each structure from its neighbour, starting from an arrangement that the learned potential had searched for. All of that scan lies under a minimum with the bond whole, in another arrangement, so this is that minimum, with the bond held. Any barrier between the two arrangements isn't counted.", "scan's_lengths_ang": [3.0, 3.12, 3.28], "scan's_B3LYP-D4_energies_above_a_minimum_with_the_bond_whole_kJ_per_mol": [-8.6, -10.1, -10.9], "free_energy_at_25_C_kJ_per_mol": {"ωB97M-V": -94.1, "PBE0-D3(BJ)": -94.6, "r²SCAN-D4": -98.8, "LC-ωPBE-D3(BJ)": -94.9, "ωB97M-V in C-PCM": -84.6}, "energy_without_thermal_terms_by_ωB97M-V_kJ_per_mol": -171.2, "centre": "Ge2", "centre's_charge": 1.0, "centre's_neighbours": [{"atoms": "Ge2–Te3", "group": "Te(Br)(Ge)(O), which leaves", "length_ang": 2.989, "bond_order": 0.43, "charge": 0.46}, {"atoms": "Ge2–O1", "group": "OH", "length_ang": 1.812, "bond_order": 0.75, "charge": -0.83, "hydrogen_bonds_accepted": 1, "angle_from_the_leaving_atom": 90}, {"atoms": "Ge2–O8", "group": "OH₂", "length_ang": 2.058, "bond_order": 0.39, "charge": -0.67, "hydrogen_bonds_accepted": 0, "angle_from_the_leaving_atom": 173}, {"atoms": "Ge2–H11", "group": "H", "length_ang": 1.522, "bond_order": 0.92, "charge": -0.06, "angle_from_the_leaving_atom": 92}, {"atoms": "Ge2–H12", "group": "H", "length_ang": 1.519, "bond_order": 0.92, "charge": -0.07, "angle_from_the_leaving_atom": 86}]}, "the products' complex"], "barrier_at_25_C_kJ_per_mol": {"ωB97M-V": 28.0, "PBE0-D3(BJ)": 23.0, "r²SCAN-D4": 29.6, "LC-ωPBE-D3(BJ)": 24.0, "ωB97M-V in C-PCM": 35.2}}, "other_minima": [{"point": "intermediate 4", "what": "an intermediate with the bond whole, after the oxidant has split", "molecules": "Ge₂TeH₈O₂Br⁺ + Br⁻ + 2 H₂O", "free_energy_at_25_C_kJ_per_mol": {"ωB97M-V": -96.6, "PBE0-D3(BJ)": -109.1, "r²SCAN-D4": -111.0, "LC-ωPBE-D3(BJ)": -103.0, "ωB97M-V in C-PCM": -81.4}, "energy_without_thermal_terms_by_ωB97M-V_kJ_per_mol": -169.2, "centre": "Ge2", "centre's_charge": 0.82, "centre's_neighbours": [{"atoms": "Ge2–Te3", "group": "Te(Br)(Ge)(O), which leaves", "length_ang": 2.677, "bond_order": 0.82, "charge": 0.72}, {"atoms": "Ge2–O1", "group": "OH", "length_ang": 1.796, "bond_order": 0.78, "charge": -0.83, "hydrogen_bonds_accepted": 1, "angle_from_the_leaving_atom": 109}, {"atoms": "Ge2–H11", "group": "H", "length_ang": 1.53, "bond_order": 0.93, "charge": -0.06, "angle_from_the_leaving_atom": 105}, {"atoms": "Ge2–H12", "group": "H", "length_ang": 1.526, "bond_order": 0.94, "charge": -0.05, "angle_from_the_leaving_atom": 105}]}], "ways_into_side_wells": [{"from": "intermediate 3", "to": "intermediate 4", "point": "saddle 4", "what": "Between the two ends of its descents, Ge2–O9 breaks.", "unstable_mode_per_cm": "31i", "that_mode_mostly_changes": ["Ge2–O9"], "free_energy_at_25_C_kJ_per_mol": {"ωB97M-V": -87.1, "PBE0-D3(BJ)": -92.0, "r²SCAN-D4": -94.7, "LC-ωPBE-D3(BJ)": -91.5, "ωB97M-V in C-PCM": -70.0}, "energy_without_thermal_terms_by_ωB97M-V_kJ_per_mol": -152.8, "centre": "Ge2", "centre's_charge": 0.84, "centre's_neighbours": [{"atoms": "Ge2–Te3", "group": "Te(Br)(Ge)(O), which leaves", "length_ang": 2.697, "bond_order": 0.79, "charge": 0.67}, {"atoms": "Ge2–O1", "group": "OH", "length_ang": 1.789, "bond_order": 0.81, "charge": -0.86, "hydrogen_bonds_accepted": 0, "angle_from_the_leaving_atom": 104}, {"atoms": "Ge2–O9", "group": "OH₂", "length_ang": 3.095, "bond_order": 0.05, "charge": -0.81, "hydrogen_bonds_accepted": 0, "angle_from_the_leaving_atom": 168}, {"atoms": "Ge2–H11", "group": "H", "length_ang": 1.524, "bond_order": 0.92, "charge": -0.06, "angle_from_the_leaving_atom": 103}, {"atoms": "Ge2–H12", "group": "H", "length_ang": 1.525, "bond_order": 0.94, "charge": -0.05, "angle_from_the_leaving_atom": 104}]}, {"from": "intermediate 4", "to": "an intermediate with the bond whole, after the oxidant has split", "point": "saddle 5", "what": "Between the two ends of its descents, Te3–Br5 forms and Te3–O8 breaks.", "unstable_mode_per_cm": "82i", "that_mode_mostly_changes": ["Te3–O8"], "free_energy_at_25_C_kJ_per_mol": {"ωB97M-V": -58.9, "PBE0-D3(BJ)": -68.4, "r²SCAN-D4": -70.1, "LC-ωPBE-D3(BJ)": -59.1, "ωB97M-V in C-PCM": -47.2}, "energy_without_thermal_terms_by_ωB97M-V_kJ_per_mol": -127.9, "centre": "Ge2", "centre's_charge": 0.84, "centre's_neighbours": [{"atoms": "Ge2–Te3", "group": "Te(Br)(Ge), which leaves", "length_ang": 2.695, "bond_order": 0.8, "charge": 0.63}, {"atoms": "Ge2–O1", "group": "OH", "length_ang": 1.789, "bond_order": 0.81, "charge": -0.85, "hydrogen_bonds_accepted": 1, "angle_from_the_leaving_atom": 107}, {"atoms": "Ge2–H11", "group": "H", "length_ang": 1.529, "bond_order": 0.93, "charge": -0.05, "angle_from_the_leaving_atom": 104}, {"atoms": "Ge2–H12", "group": "H", "length_ang": 1.526, "bond_order": 0.94, "charge": -0.05, "angle_from_the_leaving_atom": 105}], "other_changing_bonds": [{"atoms": "Te3–Br5", "length_ang": 3.356, "bond_order": 0.1}, {"atoms": "Te3–O8", "length_ang": 3.11, "bond_order": 0.04}]}], "net_reaction": {"about": "That bond's reaction with the neutral reagent, between separate molecules in the continuum with no explicit water, each at 1 mol/L but for water, which is pure. The path's own products may differ from these, as by taking up water. Against eight measured equilibria, ωB97M-V's net reactions are 28 kJ/mol (109%) too favourable for the four in which HF replaces a borate's OH, and 6 (47%) off on average for the rest.", "smiles": "BrBr + [OH][GeH2][Te][GeH3] >> [GeH3][Te]Br + [OH][GeH2][Br]", "free_energy_at_25_C_kJ_per_mol": {"ωB97M-V": -151.3, "PBE0-D3(BJ)": -145.3, "r²SCAN-D4": -149.0, "LC-ωPBE-D3(BJ)": -149.0, "CCSD(T)": -145.9, "ωB97M-V in C-PCM": -139.1}, "energy_without_thermal_terms_by_ωB97M-V_kJ_per_mol": -146.2}, "other_saddles_or_held_points": {"about": "These are the structures' own B3LYP-D4 energies, with no thermal terms, above the separate reactants. None is on the paths above.", "list": [{"between": ["the products' complex", "intermediate 4"], "is_a_saddle": false, "energy_kJ_per_mol": -158.0, "changing_bonds_ang": ["Ge–Br 4.00"]}, {"between": ["intermediate 4", "an intermediate with the bond whole, after the oxidant has split"], "is_a_saddle": false, "energy_kJ_per_mol": -125.0, "changing_bonds_ang": ["Te–O 3.64"]}]}, "starts_in_the_search": 7558, "doubts": ["Some of these results are doubtful; see the notes after them."], "series": ["GeH₂(OH) bound to a chalcogen, in which what changes is the group that leaves", "GeH₂(OH)–TeGeH₃ with each etchant"], "structures_ang": {"the separate cluster": ["O -0.177 -1.857 -1.475", "Ge 0.936 -0.418 -1.333", "Te 1.473 0.083 1.137", "Ge -0.880 1.077 1.620", "H 0.217 -2.649 -1.076", "H 0.113 0.700 -1.985", "H 2.254 -0.745 -2.057", "H -1.179 2.175 0.584", "H -1.946 -0.029 1.546", "H -0.809 1.664 3.039"], "saddle 1": ["O -1.358 0.137 -1.699", "Ge -0.981 -1.555 -1.158", "Te 1.514 -1.848 -0.575", "Ge 1.366 -0.487 1.640", "Br -1.316 -3.701 1.987", "Br -1.390 -5.239 3.764", "O 0.864 3.083 -0.432", "O -1.468 1.887 0.392", "O 0.970 1.344 -2.570", "H -1.453 0.749 -0.922", "H -1.327 -2.445 -2.357", "H -1.846 -1.830 0.095", "H 2.196 -1.244 2.690", "H 1.942 0.921 1.416", "H -0.111 -0.412 2.059", "H 0.990 2.488 -1.214", "H 1.574 2.839 0.181", "H -0.622 2.359 0.188", "H -1.281 1.380 1.198", "H 0.109 0.906 -2.359", "H 1.624 0.667 -2.325"], "intermediate 1": ["O 1.585 0.187 -1.719", "Ge 0.244 -0.427 -2.722", "Te -1.969 0.971 -2.132", "Ge -0.664 2.991 -0.999", "Br -2.328 -0.253 0.137", "Br -2.369 -1.634 2.889", "O -0.026 -3.235 0.982", "O 1.624 -0.954 0.733", "O 0.302 0.400 2.684", "H 1.589 -0.207 -0.806", "H 0.556 -0.069 -4.174", "H -0.132 -1.869 -2.370", "H -1.786 3.931 -0.554", "H 0.218 3.558 -2.114", "H 0.104 2.351 0.159", "H -0.740 -2.851 1.529", "H 0.593 -2.484 0.852", "H 1.188 -0.418 1.447", "H 2.530 -1.109 1.042", "H -0.001 1.253 2.335", "H -0.518 -0.130 2.801"], "saddle 2": ["O -0.907 -0.343 0.485", "Ge -0.951 1.407 0.133", "Te -1.045 1.645 -2.541", "Ge -2.848 -0.262 -2.941", "Br 1.008 0.032 -2.690", "Br 3.323 -1.906 -2.328", "O 1.602 -1.496 0.496", "O 2.295 0.588 2.180", "O -0.115 1.144 3.451", "H -0.002 -0.737 0.430", "H -2.270 1.955 0.670", "H 0.361 2.112 0.474", "H -2.414 -1.428 -2.053", "H -4.173 0.386 -2.530", "H -2.737 -0.548 -4.441", "H 1.604 -2.355 0.946", "H 2.115 -1.636 -0.334", "H 2.130 -0.175 1.577", "H 2.983 0.283 2.790", "H 0.739 0.929 3.007", "H -0.697 0.405 3.220"], "the products' complex": ["O 1.020 -0.297 -2.129", "Ge -0.688 -0.697 -1.813", "Te 0.610 1.348 1.420", "Ge 0.392 3.217 -0.385", "Br 3.200 0.649 0.472", "Br -2.022 1.992 2.148", "O -2.252 -1.346 1.522", "O 1.735 -2.412 0.493", "O -0.617 -1.911 -0.366", "H 1.454 0.190 -1.403", "H -1.541 0.451 -1.292", "H -1.142 -1.538 -2.998", "H -0.784 2.857 -1.307", "H 0.118 4.549 0.334", "H 1.719 3.261 -1.158", "H -2.226 -0.391 1.743", "H -2.037 -1.803 2.351", "H 2.242 -1.574 0.544", "H 1.730 -2.761 1.399", "H -1.239 -1.678 0.421", "H 0.329 -2.109 0.001"], "saddle 3": ["O -1.112 1.194 0.640", "Ge -1.219 -0.450 1.323", "Te -1.861 -2.078 -0.748", "Ge -2.372 -0.127 -2.468", "Br 0.637 -2.337 -1.456", "Br 3.669 -2.384 -1.960", "O 2.939 -0.195 0.448", "O -0.425 1.197 3.587", "O 1.174 1.529 -0.758", "H -0.275 1.323 0.115", "H 0.126 -1.044 1.742", "H -2.441 -0.529 2.230", "H -1.087 0.698 -2.541", "H -2.699 -0.865 -3.769", "H -3.567 0.617 -1.866", "H 3.195 -0.868 -0.225", "H 2.394 -0.684 1.085", "H 0.518 1.030 3.740", "H -0.438 1.877 2.895", "H 1.013 1.191 -1.652", "H 1.831 0.903 -0.361"], "intermediate 2": ["O -1.058 1.292 0.567", "Ge -1.105 -0.211 1.513", "Te -1.904 -2.010 -0.633", "Ge -2.376 -0.150 -2.430", "Br 0.551 -2.382 -1.364", "Br 3.786 -2.446 -1.875", "O 2.960 -0.196 0.401", "O -0.391 0.854 3.353", "O 1.228 1.524 -0.844", "H -0.217 1.373 0.038", "H 0.186 -1.008 1.663", "H -2.417 -0.389 2.259", "H -1.090 0.670 -2.550", "H -2.725 -0.890 -3.727", "H -3.560 0.648 -1.871", "H 3.220 -0.888 -0.254", "H 2.399 -0.663 1.039", "H 0.517 1.197 3.269", "H -0.932 1.623 3.602", "H 1.055 1.159 -1.726", "H 1.874 0.895 -0.430"], "held point 1": ["O -1.349 -1.426 -0.770", "Ge 0.412 -1.075 -0.594", "Te -0.077 1.696 -2.009", "Ge 2.187 2.558 -0.997", "Br 1.004 1.050 -4.260", "Br -0.438 -2.608 3.320", "O -2.407 -0.464 1.631", "O 0.727 -2.767 0.424", "O -1.194 2.025 1.438", "H -1.886 -1.039 2.232", "H 1.279 -1.419 -1.795", "H 0.786 -0.203 0.590", "H 3.107 1.334 -0.897", "H 1.800 3.126 0.373", "H 2.722 3.620 -1.964", "H -1.643 1.149 1.525", "H -1.908 2.644 1.224", "H 0.350 -2.773 1.370", "H 0.436 -3.590 -0.009", "H -2.182 -0.810 0.739", "H -1.728 -1.027 -1.571"], "intermediate 3": ["O -1.355 -1.567 -0.717", "Ge 0.388 -1.098 -0.549", "Te -0.260 1.630 -1.583", "Ge 2.059 2.562 -0.779", "Br 0.792 1.188 -3.995", "Br -0.405 -2.441 3.294", "O -2.302 -0.250 1.552", "O 0.757 -2.890 0.393", "O -0.990 1.963 0.778", "H -1.784 -0.778 2.199", "H 1.276 -1.394 -1.747", "H 0.773 -0.388 0.738", "H 3.027 1.370 -0.797", "H 1.831 3.115 0.632", "H 2.457 3.644 -1.790", "H -1.492 1.155 1.095", "H -1.630 2.693 0.792", "H 0.394 -2.875 1.334", "H 0.389 -3.683 -0.039", "H -2.179 -0.753 0.716", "H -1.748 -1.204 -1.527"], "held point 2": ["O -1.355 -1.567 -0.717", "Ge 0.388 -1.098 -0.549", "Te -0.260 1.630 -1.583", "Ge 2.059 2.562 -0.779", "Br 0.792 1.188 -3.995", "Br -0.405 -2.441 3.294", "O -2.302 -0.250 1.552", "O 0.757 -2.890 0.393", "O -0.990 1.963 0.778", "H -1.784 -0.778 2.199", "H 1.276 -1.394 -1.747", "H 0.773 -0.388 0.738", "H 3.027 1.370 -0.797", "H 1.831 3.115 0.632", "H 2.457 3.644 -1.790", "H -1.492 1.155 1.095", "H -1.630 2.693 0.792", "H 0.394 -2.875 1.334", "H 0.389 -3.683 -0.039", "H -2.179 -0.753 0.716", "H -1.748 -1.204 -1.527"], "intermediate 4": ["O 1.243 0.627 1.453", "Ge 1.418 -1.083 0.932", "Te -0.557 -1.688 -0.770", "Ge 0.857 -1.414 -3.007", "Br 0.468 -4.176 -0.528", "Br 1.383 2.551 -1.135", "O -2.721 1.185 0.954", "O -1.175 0.550 -1.061", "O -0.941 1.188 2.988", "H 1.355 1.268 0.704", "H 2.708 -1.305 0.140", "H 1.145 -1.934 2.169", "H 0.427 -2.633 -3.826", "H 0.404 -0.075 -3.589", "H 2.316 -1.455 -2.550", "H -0.114 1.026 2.469", "H -1.763 0.836 -0.288", "H -3.126 2.060 0.859", "H -0.403 1.177 -1.092", "H -0.802 2.039 3.431", "H -2.121 1.253 1.745"], "saddle 4": ["O 0.263 -0.473 1.950", "Ge -1.151 0.322 1.194", "Te -0.120 2.570 0.118", "Ge 2.359 1.608 -0.091", "Br 0.360 3.544 2.549", "Br 0.696 -3.139 0.124", "O 0.184 -1.008 -2.368", "O -0.553 1.514 -2.029", "O -2.151 -2.525 1.887", "H 0.556 -1.242 1.405", "H -1.707 -0.410 -0.021", "H -2.071 0.843 2.295", "H 2.862 1.523 1.350", "H 3.074 2.666 -0.935", "H 2.198 0.260 -0.791", "H 0.323 -1.608 -1.598", "H -1.397 -2.826 1.338", "H -0.254 0.557 -2.101", "H -0.058 2.000 -2.710", "H -2.933 -2.719 1.348", "H -0.480 -1.456 -2.914"], "saddle 5": ["O -0.613 1.413 -1.479", "Ge -0.093 2.357 -0.051", "Te 0.521 0.569 1.869", "Ge 2.993 0.046 0.992", "Br -2.150 -1.426 1.492", "Br 1.351 2.626 3.281", "O -3.105 0.478 -1.045", "O 0.815 -0.942 -0.834", "O -0.798 -3.241 -0.878", "H -1.552 1.089 -1.380", "H -1.235 3.169 0.562", "H 1.225 3.045 -0.394", "H 3.857 0.641 2.113", "H 3.160 0.772 -0.342", "H 3.080 -1.478 0.922", "H -2.915 -0.141 -0.304", "H -3.440 -0.085 -1.760", "H 0.268 -1.755 -0.882", "H 0.274 -0.234 -1.240", "H -1.304 -2.884 -0.115", "H -0.341 -4.022 -0.529"]}, "notes_on_the_results": {"doubts": ["For saddle 2: the surface is so flat that the vibrations don't confirm it as a saddle."]}, "run_times": ["search by a learned potential (OrbMol-v2) plus a model of solvation, 4 runs (11 to 21 atoms): 99 to 818 s each on 16 vCPUs (AMD EPYC, Intel Xeon).", "convergence of saddles, with the descents to their ends, by B3LYP-D4 in C-PCM water, in PySCF, 8 runs (21 atoms): 319 to 2,281 s each on 16 vCPUs (AMD EPYC, Intel Xeon).", "relaxation of the lowest candidates by B3LYP-D4 in C-PCM water, in PySCF, 7 runs (21 atoms): 242 to 1,015 s each on 16 vCPUs (AMD EPYC, Intel Xeon).", "vibrations by B3LYP-D4 in C-PCM water, in PySCF, 14 runs (21 atoms): 919 to 2,203 s each on 16 vCPUs (AMD EPYC, Intel Xeon).", "def2-TZVPD single points in PySCF, in four functionals in SMD water, and in ωB97M-V also in C-PCM and a vacuum, 14 runs (21 atoms): 426 to 754 s each on 8 vCPUs (AMD EPYC, Intel Xeon).", "relaxed scan of a bond by B3LYP-D4 in C-PCM water, in PySCF (21 atoms): 885 s on 16 vCPUs (Intel Xeon).", "search by a learned potential (OrbMol-v2) plus a model of solvation, 4 runs (2 to 10 atoms): 14 to 240 s each on 4 vCPUs (AMD EPYC).", "relaxation of the lowest candidates by B3LYP-D4 in C-PCM water, in PySCF, 5 runs (2 to 11 atoms): 15 to 268 s each on 4 vCPUs (AMD EPYC, Intel Xeon).", "vibrations by B3LYP-D4 in C-PCM water, in PySCF, 5 runs (2 to 11 atoms): 10 to 281 s each on 4 vCPUs (AMD EPYC, Intel Xeon).", "def2-TZVPD single points in PySCF, in four functionals in SMD water, and in ωB97M-V also in C-PCM and a vacuum, 5 runs (2 to 11 atoms): 29 to 150 s each on 4 vCPUs (AMD EPYC)."]}